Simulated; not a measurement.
{"material": "amorphous SiO₂/largely crystalline HfO₂ with an oxide layer of 75% B and 25% Ag", "family": "dipole layers between amorphous silica and largely crystalline hafnia", "design": {"dopant": "Ag", "codopant": "B", "share": 75}, "added_cations_1e14_per_cm2": {"Ag": 1.81, "B": 5.44}, "method": "Learned potentials made this structure. NEP89 quenched the two films, and PET-MAD relaxed them, and then, with every mass set to 25 u, melted the middle of the stack at 5000 K, held it at 3200 K for 4.5 ps, cooled it to 1400 K in 9 ps and then to 100 K, and relaxed it. r²SCAN at 500 eV (PAW, Γ point, dipole correction) then relaxed it for up to 12 steps, towards 0.12 eV/Å. Atoms tagged 0 stayed where the potentials put them, and those tagged 2 moved as one body. The undoped stacks' and crystalline oxides' values were calculated beforehand in the DFT code, with the same PAW files. A threshold shift is the vacuum step of a blank, which is the same stack with a layer of HfO₂, less this stack's.", "check_against_measurements": "This method missed its check: for six elements, differences between mean shifts were 0.32 V off, where 0.25 was allowed and predicting no change gives 0.44. That supports a large change's direction, and not its size. The other quantities are unchecked. No measured shift was compared for Ag. No measured shift was compared for B.", "limits": "There is no silicon channel, gate metal or fixed charge, and the layer was put at the interface by hand. The potentials have no explicit long-range electrostatics. PET-MAD's energies favour large dipoles more than r²SCAN's do, so it probably exaggerates differences between layers. The slab's free faces can set its gap. The melt's height is fixed by an assumed volume for each oxide, which the added thickness mostly repeats.", "note": "This is one small glass. Its step scatters from glass to glass by 0.6 to 1.2 V, depending on the layer, so only the mean of many is a prediction. A state's shares are as the DFT code divides it among the atoms, and another division would give other shares.", "zero_of_the_shifts": "The blank only adds HfO₂ to HfO₂, which should shift nothing, yet its vacuum step lies 0.26 ± 0.05 V from that of the stack with no layer, for an unknown cause. So the zero of these shifts is unsure by about that much, and those from the blank were mostly more negative than the measured ones.", "threshold_shift_of_all_cells_V": {"mean": -0.613, "standard_error": 0.095, "cells": 127, "mean_from_the_stack_with_no_layer": -0.352}, "r2SCAN": {"vacuum_step_hafnia_less_silica_eV": -2.003, "slab_gap_eV": 3.531, "highest_filled_state_shares": {"O": 0.71, "Si": 0.03, "Hf": 0.0, "B": 0.01, "Ag": 0.25}, "lowest_empty_state_shares": {"O": 0.4, "Si": 0.0, "Hf": 0.59, "B": 0.0, "Ag": 0.01}, "threshold_shift_V": 0.385, "largest_force_left_eV_per_angstrom": 0.259, "dopants": {"Ag": {"effective_coordination_number": 2.83, "oxygen_bond_angstrom": 2.257, "share_of_its_oxygens_on_Si": 0.33, "share_of_its_oxygens_on_Hf": 0.5}, "B": {"effective_coordination_number": 2.94, "oxygen_bond_angstrom": 1.381, "share_of_its_oxygens_on_Si": 0.12, "share_of_its_oxygens_on_Hf": 0.75}}, "Si_O_Si_bridges": 46, "oxygens_on_one_Si": 4, "O_O_bonds": 0}, "structure_from_the_learned_potentials": {"cell_angstrom": [10.5, 10.5, 29.0], "elements": "O O O O Si O Si O O O O O Si O O Si Si Si O Si Si O O O Si O Si O O Si O O O Si O O O O O Si Si O O Si O O O O O Si Si O O O O O O Si Si O Si O O O Si Si O O Si O O Si O O Hf Hf O O O O O O O O O Hf Hf O Hf O Hf Hf Hf Hf O O Hf O Hf O O O O O O O O Hf Hf O Hf Hf Hf O O O Hf O O O O O O Hf O Hf O O O O O O Hf Hf O O O Hf O O O O Hf Hf O B B O O B O O O Ag O O O O B B B Ag", "tags": "101100001101111010111001000011101101111100010001011101000000111001010010112112121122211212111222212212111212222211222221211211111212212111122212111111111111111111", "positions_angstrom": [[4.562, 7.792, 10.63], [8.443, 6.073, 7.985], [5.922, 4.266, 12.24], [5.31, 10.02, 12.028], [9.724, 2.888, 8.467], [2.887, 0.908, 8.171], [4.263, 3.494, 7.139], [10.034, 6.24, 5.975], [0.796, 9.146, 10.291], [0.657, 9.876, 12.806], [4.219, 4.968, 6.472], [9.982, 6.444, 10.389], [3.346, 1.873, 9.414], [3.361, 3.307, 12.36], [2.081, 6.695, 10.255], [7.697, 0.242, 5.996], [10.477, 0.82, 12.895], [8.454, 5.959, 6.352], [6.835, 1.576, 11.107], [1.867, 3.105, 11.761], [4.34, 4.622, 12.316], [3.634, 6.554, 8.334], [2.22, 6.694, 6.169], [9.246, 0.797, 11.863], [1.938, 1.7, 7.085], [7.77, 4.581, 5.762], [6.352, 8.117, 6.256], [4.83, 7.526, 6.112], [7.724, 5.296, 10.498], [5.798, 0.394, 10.788], [8.47, 3.315, 11.917], [3.028, 2.708, 6.383], [8.905, 8.824, 9.173], [8.976, 5.57, 9.46], [8.655, 2.882, 7.279], [9.076, 1.994, 9.642], [4.78, 7.947, 13.438], [0.942, 2.115, 12.656], [2.095, 2.314, 10.356], [8.4, 1.922, 11.108], [7.491, 9.409, 8.639], [9.236, 10.458, 5.553], [0.541, 7.594, 8.07], [1.319, 8.828, 11.806], [6.641, 9.567, 5.524], [3.904, 3.24, 8.731], [10.012, 4.357, 9.101], [6.578, 9.864, 9.845], [6.643, 8.289, 7.839], [3.672, 6.598, 9.975], [7.479, 4.601, 11.984], [2.87, 9.111, 11.937], [7.672, 0.173, 7.63], [0.841, 7.312, 12.322], [0.144, 10.117, 7.838], [0.609, 8.67, 5.669], [5.844, 3.1, 6.968], [0.024, 8.908, 8.918], [0.727, 7.261, 6.47], [7.322, 1.73, 5.444], [0.883, 6.133, 11.156], [1.128, 4.592, 11.632], [4.092, 5.294, 10.846], [1.306, 0.767, 5.912], [0.179, 10.134, 6.207], [4.426, 8.641, 12.068], [0.671, 2.4, 7.885], [3.868, 5.424, 13.633], [3.73, 6.478, 6.736], [7.495, 7.1, 5.71], [4.498, 1.086, 10.161], [7.357, 3.101, 6.35], [7.657, 5.37, 19.429], [2.315, 8.897, 19.434], [7.508, 7.155, 23.128], [0.999, 3.857, 19.468], [0.769, 8.142, 15.964], [8.656, 1.905, 23.556], [6.99, 4.104, 17.346], [8.982, 3.656, 21.743], [7.774, 2.177, 19.598], [9.87, 0.796, 14.368], [3.406, 5.402, 23.553], [1.008, 3.652, 21.55], [0.969, 8.904, 23.508], [1.189, 0.227, 19.415], [9.898, 1.074, 16.228], [8.657, 8.903, 23.556], [6.415, 3.724, 19.394], [6.257, 3.657, 21.543], [3.858, 8.694, 18.202], [4.483, 1.584, 17.758], [1.128, 7.128, 19.409], [7.508, 3.655, 23.129], [3.412, 8.909, 23.552], [6.216, 8.906, 23.497], [4.848, 8.907, 22.022], [0.694, 2.574, 16.057], [10.1, 8.906, 22.034], [3.411, 1.906, 23.552], [2.025, 3.899, 17.57], [3.728, 3.655, 21.735], [7.719, 7.256, 17.695], [2.659, 1.255, 18.661], [10.342, 8.847, 19.856], [3.732, 7.156, 21.743], [2.378, 5.488, 19.527], [4.847, 1.907, 22.022], [7.511, 0.154, 23.129], [0.967, 1.907, 23.51], [10.099, 1.906, 22.035], [2.261, 3.654, 23.133], [6.938, 0.445, 19.672], [2.403, 6.674, 15.048], [8.98, 7.158, 21.738], [6.211, 5.406, 23.5], [2.261, 7.155, 23.133], [6.258, 7.154, 21.541], [1.01, 7.158, 21.549], [5.165, 5.485, 19.881], [3.731, 0.158, 21.736], [5.47, 2.546, 16.251], [5.223, 1.618, 19.753], [2.266, 0.155, 23.134], [2.428, 7.181, 17.457], [6.471, 7.166, 19.371], [8.653, 5.504, 15.602], [0.204, 1.973, 19.887], [6.897, 3.992, 14.959], [0.964, 5.41, 23.501], [5.001, 7.055, 17.943], [8.654, 5.408, 23.552], [4.845, 5.405, 22.024], [3.785, 5.329, 18.002], [6.215, 1.908, 23.496], [5.128, 8.893, 19.794], [10.369, 5.389, 19.974], [8.691, 5.457, 17.636], [7.756, 9.068, 19.441], [8.984, 0.155, 21.743], [1.01, 0.154, 21.553], [6.259, 0.154, 21.543], [9.185, 8.705, 18.062], [10.095, 5.408, 22.028], [4.02, 10.177, 16.935], [7.83, 4.953, 14.654], [6.442, 3.495, 16.177], [10.189, 6.921, 18.014], [8.067, 1.744, 16.54], [3.479, 5.788, 14.908], [0.048, 10.414, 17.775], [8.005, 5.388, 13.334], [8.287, 9.95, 16.636], [4.468, 9.15, 15.092], [4.582, 3.558, 18.407], [4.043, 5.272, 16.024], [6.377, 0.464, 17.688], [10.228, 3.968, 17.726], [1.822, 7.361, 16.114], [0.85, 3.517, 16.979], [7.498, 0.553, 16.884], [10.083, 7.056, 14.383]]}, "structure_after_r2SCAN": {"cell_angstrom": [10.5, 10.5, 29.0], "elements": "O O O O Si O Si O O O O O Si O O Si Si Si O Si Si O O O Si O Si O O Si O O O Si O O O O O Si Si O O Si O O O O O Si Si O O O O O O Si Si O Si O O O Si Si O O Si O O Si O O Hf Hf O O O O O O O O O Hf Hf O Hf O Hf Hf Hf Hf O O Hf O Hf O O O O O O O O Hf Hf O Hf Hf Hf O O O Hf O O O O O O Hf O Hf O O O O O O Hf Hf O O O Hf O O O O Hf Hf O B B O O B O O O Ag O O O O B B B Ag", "tags": "101100001101111010111001000011101101111100010001011101000000111001010010112112121122211212111222212212111212222211222221211211111212212111122212111111111111111111", "positions_angstrom": [[4.55, 7.779, 10.708], [8.443, 6.073, 7.985], [5.977, 4.495, 12.299], [5.323, 10.039, 12.034], [9.724, 2.888, 8.467], [2.887, 0.908, 8.171], [4.263, 3.494, 7.139], [10.034, 6.24, 5.975], [0.849, 9.16, 10.257], [0.569, 9.879, 12.739], [4.219, 4.968, 6.472], [10.013, 6.44, 10.379], [3.374, 1.869, 9.401], [3.456, 3.397, 12.33], [2.118, 6.699, 10.271], [7.697, 0.242, 5.996], [10.594, 0.896, 12.964], [8.454, 5.959, 6.352], [6.878, 1.579, 11.142], [1.96, 3.149, 11.742], [4.379, 4.741, 12.207], [3.634, 6.554, 8.334], [2.22, 6.694, 6.169], [9.232, 1.003, 12.121], [1.938, 1.7, 7.085], [7.77, 4.581, 5.762], [6.352, 8.117, 6.256], [4.83, 7.526, 6.112], [7.687, 5.379, 10.392], [5.833, 0.414, 10.795], [8.446, 3.45, 11.862], [3.028, 2.708, 6.383], [8.908, 8.83, 9.19], [8.999, 5.59, 9.435], [8.655, 2.882, 7.279], [9.131, 1.995, 9.698], [4.775, 8.077, 13.529], [1.086, 2.126, 12.623], [2.152, 2.337, 10.351], [8.429, 2.003, 11.165], [7.491, 9.409, 8.639], [9.236, 10.458, 5.553], [0.541, 7.594, 8.07], [1.324, 8.855, 11.779], [6.641, 9.567, 5.524], [3.904, 3.24, 8.731], [10.012, 4.357, 9.101], [6.588, 9.871, 9.852], [6.643, 8.289, 7.839], [3.695, 6.606, 9.954], [7.518, 4.774, 11.908], [2.865, 9.164, 11.985], [7.672, 0.173, 7.63], [0.865, 7.342, 12.293], [0.144, 10.117, 7.838], [0.609, 8.67, 5.669], [5.844, 3.1, 6.968], [0.024, 8.908, 8.918], [0.727, 7.261, 6.47], [7.322, 1.73, 5.444], [0.908, 6.14, 11.152], [1.171, 4.604, 11.622], [4.185, 5.249, 10.672], [1.306, 0.767, 5.912], [0.179, 10.134, 6.207], [4.413, 8.679, 12.098], [0.671, 2.4, 7.885], [3.722, 5.734, 13.3], [3.73, 6.478, 6.736], [7.495, 7.1, 5.71], [4.54, 1.096, 10.147], [7.357, 3.101, 6.35], [8.35, 5.656, 19.079], [3.035, 9.327, 19.205], [8.249, 7.47, 22.777], [1.773, 4.024, 19.081], [1.127, 8.682, 16.031], [9.397, 2.22, 23.205], [7.601, 4.354, 17.046], [9.723, 3.971, 21.392], [8.323, 2.363, 19.112], [10.369, 0.92, 14.53], [4.147, 5.716, 23.202], [1.749, 3.967, 21.199], [1.71, 9.219, 23.158], [1.842, 0.608, 19.083], [10.367, 1.769, 16.199], [9.398, 9.218, 23.205], [7.04, 4.031, 19.053], [6.998, 3.972, 21.192], [4.494, 9.08, 17.941], [4.959, 2.025, 17.512], [1.791, 7.368, 19.089], [8.249, 3.97, 22.778], [4.153, 9.223, 23.201], [6.956, 9.221, 23.146], [5.589, 9.222, 21.672], [1.353, 3.003, 15.52], [10.84, 9.22, 21.683], [4.152, 2.22, 23.201], [2.572, 4.458, 17.078], [4.468, 3.97, 21.384], [8.423, 7.532, 17.305], [3.054, 2.109, 18.479], [11.058, 9.139, 19.418], [4.473, 7.47, 21.392], [3.113, 5.806, 19.151], [5.588, 2.222, 21.671], [8.252, 0.468, 22.778], [1.708, 2.221, 23.16], [10.84, 2.221, 21.684], [3.002, 3.968, 22.782], [7.487, 0.615, 19.236], [2.538, 7.12, 14.871], [9.721, 7.473, 21.387], [6.952, 5.721, 23.149], [3.002, 7.47, 22.782], [6.999, 7.468, 21.19], [1.751, 7.473, 21.198], [5.904, 5.828, 19.569], [4.472, 0.473, 21.385], [5.929, 2.887, 15.996], [5.793, 1.954, 19.423], [3.007, 0.469, 22.783], [2.977, 7.644, 17.204], [7.191, 7.488, 18.998], [9.2, 5.688, 15.264], [0.759, 2.279, 19.62], [7.438, 4.171, 14.681], [1.704, 5.724, 23.15], [5.639, 7.424, 17.632], [9.394, 5.723, 23.201], [5.586, 5.719, 21.674], [4.405, 5.731, 17.555], [6.956, 2.223, 23.145], [5.864, 9.296, 19.448], [11.149, 5.595, 19.624], [9.335, 5.71, 17.311], [8.451, 9.323, 19.079], [9.725, 0.47, 21.392], [1.751, 0.469, 21.202], [7.0, 0.469, 21.192], [9.961, 8.999, 17.604], [10.836, 5.723, 21.677], [4.238, 10.668, 16.81], [8.289, 5.187, 14.367], [7.049, 3.672, 15.91], [10.836, 7.074, 17.726], [8.375, 2.082, 16.09], [3.681, 6.318, 14.555], [0.613, 10.949, 17.524], [8.238, 5.687, 13.076], [8.834, 10.36, 16.517], [4.631, 9.58, 14.973], [5.171, 3.983, 18.102], [4.471, 5.898, 15.576], [6.753, 0.711, 17.285], [10.808, 3.998, 17.364], [2.187, 7.841, 15.994], [1.478, 3.882, 16.508], [7.924, 0.877, 16.544], [10.36, 7.5, 14.408]]}, "run_times": ["melt and quench of 2 cells with the learned potential PET-MAD, 64 runs (162 atoms): 2,825 to 5,617 s each on 4 vCPUs (AMD EPYC, Intel Xeon).", "r²SCAN relaxation, 127 runs (162 atoms): 125 to 1,172 s each on 16 vCPUs (AMD EPYC, Intel Xeon).", "HSE06 single point, 4 runs (162 atoms): 470 to 717 s each on 16 vCPUs (AMD EPYC, Intel Xeon)."]}